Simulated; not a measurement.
{"formula": "ZrTiF6", "space_group": "R-3m", "property": "Bader charges", "method": {"name": "r²SCAN+U (U = 1.4 eV on Ti), with Bader's analysis of the density", "program": "our DFT code", "known_error": "In our tests on over 100 crystals, our DFT code's and VASP's mean charges of an element differed by 0.01 e in the median, and by about 0.3 e at most, in perchlorates, where our DFT code's match a calculation with all the electrons."}, "notes": ["A Bader charge is not an oxidation state: in a salt it's usually smaller, and in an alloy it also counts how the atoms share the space.", "Our own script averages the atoms' charges, and gives any maximum of the density on a bond between two like atoms of a non-metal or metalloid to those atoms.", "The remaining notes are on the crystal's structure and ground state.", "In our tests on five chlorides and bromides, the gap in r²SCAN with a U was up to 1.5 eV too narrow. We have tested no fluoride, whose gap may be several eV too narrow.", "r²SCAN+U can choose the wrong magnetic order, or give one to a crystal that really has none.", "With a U, an order of the d orbitals can distort a crystal far more than it really does."], "structure": {"cell": {"a": 5.866, "c": 14.2}, "sites": [["Zr", "3a", 0, 0, 0], ["Ti", "3b", 0, 0, 0.5], ["F", "18h", 0.1622, 0.8378, 0.082]], "relaxed_in": "r²SCAN+U (U = 1.4 eV on Ti)", "starting_structure": "a measured one from the Crystallography Open Database"}, "values": {"mean_charges_e": {"Zr": 2.87, "Ti": 1.76, "F": -0.77}, "mean_basin_volumes_Å3": {"Zr": 10.0, "Ti": 10.9, "F": 17.0}}, "ground_state": {"method": "r²SCAN+U", "program": "our DFT code", "energy_above_hull_meV_per_atom": 34, "magnetic_order": "antiferromagnetic"}, "notes_on_the_results": {"notes": ["The basins leave out 13% of the cell, where the density is under 0.001 electrons per bohr³.", "The remaining notes are on the crystal's structure and ground state.", "The crystal's structure is within 0.1 Å of space group Fm-3m.", "The crystal's relaxation began in space group Fm-3m with 8 atoms in the primitive cell, and didn't keep that symmetry."]}, "run_times": {"this_property": ["Our DFT code, r²SCAN+U single point with Bader charges (16 atoms, 216 k-points, spin-polarised): 50 s on 16 vCPUs (AMD EPYC)."]}}